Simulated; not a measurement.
{"formula": "Sc5S7", "space_group": "C2/m", "property": "orbital make-up of the electronic states", "method": {"name": "r²SCAN, with Löwdin's projections of the states", "program": "our DFT code", "known_error": "In our tests on 61 crystals, our DFT code and VASP agreed within 0.05 eV on a centre and 1 point on a share nine times in ten, but another choice of orbitals often changes a share by 10 to 60% of itself, and typically moves a centre by 0.1 eV, or by 0.3 for an early metal's d and 0.7 for a metal's p."}, "notes": ["Our DFT code projects the states on free atoms' orbitals, made orthogonal by Löwdin's method, and our own script averages over energy, so counts and shares are approximate.", "A shell's centre is the mean energy of the middle 80% of its filled states, over all its element's atoms, and its marks are the means around their 10% and 90% points. Its count includes its share of the bonds, so a formally empty shell has one too.", "Energies are from the Fermi level, and states are counted down to −17 eV. A shell may have gaps between its marks, so its centre is a mean and needn't be a level. Weight in a distant band can pull a mark far out, and the centre too.", "Densities of states are of both spins, and are converged to about 5%, except beside narrow peaks and in dips. Those at the Fermi level are averaged over about 0.1 eV, so beside a steep edge they take in its tail.", "The rest of the states lies in shells that aren't named, such as most elements' outer s, or in no orbital, as between the atoms. Most metals' empty p shells aren't projected on, so their neighbours' counts and shares take in part of that weight.", "The d shell of Sc is wide enough to take in part of the neighbours' states, so its weight in the filled states and at the Fermi level can be too high."], "structure": {"cell": {"a": 12.052, "b": 3.58, "c": 11.069, "beta": 104.26}, "sites": [["Sc", "2a", 0, 0, 0], ["Sc", "4i", 0.1123, 0, 0.4224], ["Sc", "4i", 0.3003, 0, 0.1852], ["S", "2d", 0, 0.5, 0.5], ["S", "4i", 0.0401, 0, 0.7857], ["S", "4i", 0.2592, 0, 0.6453], ["S", "4i", 0.3419, 0, 0.9489]], "relaxed_in": "r²SCAN", "starting_structure": "a calculated one, made by putting other elements into a structure from the Materials Project or the Crystallography Open Database and relaxing it with the learned potential PET-OMat"}, "values": {"filled_shells": {"Sc 3d": {"electrons_per_atom": 1.7, "centre_eV": null, "lower_mark_eV": null, "upper_mark_eV": -1.5}, "S 3p": {"electrons_per_atom": 4.8, "centre_eV": -4.33, "lower_mark_eV": -6.0, "upper_mark_eV": -2.8}}, "states_at_the_fermi_level_per_eV_per_atom": 0.17, "mean_states_per_eV_per_atom_in_ranges_from_the_fermi_level": {"−1.5 to 0 eV": 0.056, "−0.3 to 0 eV": 0.13, "0 to 0.3 eV": 0.31, "0 to 1.5 eV": 0.92}, "shares_at_the_fermi_level_percent": {"Sc 3d": 86, "S 3p": 8, "the rest": 6}, "states_at_the_fermi_level_per_eV_per_atom_of_its_element": {"Sc 3d": 0.35, "S 3p": 0.024}}, "ground_state": {"method": "r²SCAN", "program": "our DFT code", "energy_above_hull_meV_per_atom": 51, "magnetic_order": "none"}, "notes_on_the_results": {"notes": ["Part of Sc 3d lies far down, among the s bands, which pull its lower mark down to −10.7 eV, and can pull its centre too, which comes out at −4.48 eV, so neither is given as a value.", "Within 1.5 eV of the Fermi level the density of states, per eV and atom and averaged over about 0.1 eV, is highest (1.67) at the upper end of that range. Unaveraged, it is under 0.002, as in a gap or a very light band, from about −1.68 to −0.93 eV."]}, "run_times": {"this_property": ["Our DFT code, r²SCAN single point with density of states (12 atoms, 400 k-points, 2,166-point k-mesh for the density of states): 40 s on 16 vCPUs (AMD EPYC)."]}}